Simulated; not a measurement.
{"formula": "Sc2PO", "space_group": "R-3m", "property": "relaxed structure and formation energy", "method": {"name": "r²SCAN", "program": "dft", "known_error": "On compounds other than oxides and halides in our tests, it missed measured formation enthalpies by 0.06 eV per atom and volumes by 1.6% on average. Its competing phases and elements may have used any of our builds. Put on one zero, their energies agreed within 0.13 meV per atom in nine of ten, but about one magnetic run in fifty ended in another state."}, "notes": ["The hull is built from a list of measured and predicted phases of these elements, in the same method. Most of those were relaxed by a learned potential and then loosely by DFT, which in a few left the potential's cell as it was.", "In our tests the cohesive energies of 22 transition metals missed by 0.4 eV per atom on average, and a compound carries its elements' errors in proportion.", "The states at the Fermi level are averaged over about 0.1 eV.", "The formation energy is relative to hcp Sc (ferromagnetic in r²SCAN, unlike the real metal; the moments lower that metal by about 40 meV per Sc atom), black P (measured enthalpies usually start from red P or else from white P, which lies higher) and O₂ molecules.", "Our list of phases has no other structure of this formula, so none was compared."], "values": {"formation_energy_eV_per_atom": -2.273, "energy_above_hull_meV_per_atom": 210, "cohesive_energy_eV_per_atom": 5.84, "band_gap_eV": 0.0, "states_at_fermi_level_per_eV_per_atom": 0.35, "unenhanced_sommerfeld_coefficient_mJ_per_K2_per_mol_of_atoms": 0.82, "density_g_per_cm3": 3.88, "volume_Å3_per_atom": 14.65, "magnetic_order": "none", "dimensions_of_bonding": 3, "is_polar": false, "nearest_neighbours_Å": {"Sc–O": 2.36, "Sc–P": 2.54}, "neighbours": {"Sc": "3 O at 2.36 Å and 3 P at 2.54 Å [ScO₃P₃ octahedron, angles 86 to 94°]", "P": "6 Sc at 2.54 Å", "O": "6 Sc at 2.36 Å"}, "shortest_distances_of_other_pairs_Å": {"Sc–Sc": 3.2}, "lowest_mixture_of_other_formulas": [{"formula": "Sc2O3", "space_group": "Ia-3", "share_of_atoms": 0.417, "formation_energy_eV_per_atom": -3.857, "structure_is_from": "the Materials Project"}, {"formula": "Sc3P2", "space_group": "Pnma", "share_of_atoms": 0.417, "formation_energy_eV_per_atom": -1.425, "structure_is_from": "the Materials Project"}, {"formula": "ScP", "space_group": "Fm-3m", "share_of_atoms": 0.167, "formation_energy_eV_per_atom": -1.693, "structure_is_from": "the Materials Project"}], "energy_above_that_mixture_meV_per_atom": 210}, "structure": {"cell": {"a": 3.464, "c": 16.923}, "sites": [["Sc", "6c", 0, 0, 0.2406], ["P", "3a", 0, 0, 0], ["O", "3b", 0, 0, 0.5]], "relaxed_in": "r²SCAN", "before_relaxation": {"source": "a guess, made by putting other elements into a known structure and scaling its cell", "space_group": "R-3m", "cell": {"a": 3.467, "c": 17.336}, "sites": [["Sc", "6c", 0, 0, 0.2582], ["P", "3a", 0, 0, 0], ["O", "3b", 0, 0, 0.5]]}}, "notes_on_the_results": {"notes": ["DFT reaches this structure both by itself and after a learned potential has taken the relaxation's first steps. No distortion of lower symmetry was looked for, except any that an order of spins or orbitals brings, so the crystal may be unstable against one.", "Through its 3 P and 3 O, Sc shares edges with 12 Sc, and corners with 6 Sc (Sc–O/P–Sc 180°).", "No lower state came from starting with parallel spins."]}, "run_times": {"relaxation_and_ground_state": ["The learned potential PET-MAD, first guess at the structure, which DFT may not use (4 atoms): 12 s on 4 vCPUs (Intel Xeon).", "r²SCAN single point, 5 runs (4 atoms): from 4 s (500 k-points, light settings) to 7 s (500 k-points, spin-polarised, light settings) on 4 vCPUs (AMD EPYC), summing to 31 s.", "r²SCAN relaxation, 2 runs (4 atoms): 6 s (256 k-points, 5 steps) and 11 s (864 k-points, 6 steps) on 4 vCPUs (AMD EPYC).", "r²SCAN relaxation (4 atoms, 4,000 k-points, 5 steps): 12 s on 16 vCPUs (AMD EPYC).", "r²SCAN single point with band energies (4 atoms, 864 k-points, bands at 396 k-points): 9 s on 4 vCPUs (AMD EPYC).", "Together these used 7.8 vCPU-minutes."]}}